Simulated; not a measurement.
{"formula": "La2SiO4(CN2)", "space_group": "P-1", "property": "effective masses", "method": {"name": "r²SCAN without spin–orbit coupling or phonons, as the bare bands' conductivity masses, averaged over each edge's carriers at 300 K", "program": "The DFT code and BoltzTraP2 26.3.1"}, "notes": ["A carrier's mass is the harmonic mean over directions.", "The distance to the next band is the least at one k-point, among the states within 0.1 eV of the edge.", "Coordinates of k are in the reciprocal axes of the conventional cell.", "The remaining notes are on the crystal's structure and ground state.", "The gap in r²SCAN is typically 20 to 30% too narrow, by our tests."], "caution": "Some of these results are doubtful; see the notes after them.", "values": {"electron_mass_mₑ": 9.5, "electron_masses_by_direction_mₑ": {"at 12° from [011]": 5.2, "at 16° from [1−11]": 14, "at 7° from [10−1]": 20}, "electron_density_of_states_mass_mₑ": 11, "effective_density_of_conduction_states_at_300_K_per_cm3": 9.8e+20, "conduction_bottom_at": "near k = (0.36, 0.39, 0.54)", "distance_to_the_next_conduction_band_eV": 0.0, "hole_mass_mₑ": 1.6, "hole_masses_by_direction_mₑ": {"at 4° from a": 0.64, "at 6° from the normal to the ac plane": 3.5, "at 6° from the normal to the ab plane": 20}, "hole_density_of_states_mass_mₑ": 3.5, "effective_density_of_valence_states_at_300_K_per_cm3": 1.7e+20, "valence_top_at": "zone-boundary point k = (0.5, 0.5, 0.5)", "distance_to_the_next_valence_band_eV": 0.14}, "structure": {"cell": {"a": 6.55, "b": 6.817, "c": 6.833, "alpha": 86.99, "beta": 73.47, "gamma": 74.4}, "sites": [["La", "2i", 0.0471, 0.1785, 0.2148], ["La", "2i", 0.4376, 0.2658, 0.6721], ["Si", "2i", 0.4545, 0.7999, 0.8133], ["C", "2i", 0.0618, 0.6799, 0.3047], ["O", "2i", 0.2251, 0.9816, 0.8882], ["O", "2i", 0.3687, 0.1101, 0.3669], ["O", "2i", 0.3856, 0.6348, 0.697], ["O", "2i", 0.4158, 0.2734, 0.0182], ["N", "2i", 0.0228, 0.4325, 0.7601], ["N", "2i", 0.1382, 0.7988, 0.373]], "relaxed_in": "r²SCAN", "starting_structure": "a calculated one from the Open Quantum Materials Database"}, "ground_state": {"method": "r²SCAN", "program": "dft", "energy_above_hull_meV_per_atom": 0, "magnetic_order": "none"}, "notes_on_the_results": {"notes": ["The conduction band comes within 0.02 eV of its bottom at the zone-boundary point k = (0.5, 0.5, 0.5) too."], "on_the_method": {"known_error": "We have no test on bands as narrow as its electrons', whose masses depend strongly on the functional, and whose real carriers often hop as small polarons, while in our tests the holes' masses of nine semiconductors were 13% off HSE06's."}}, "run_times": {"this_property": ["r²SCAN single point with band energies, 5 runs (20 atoms, 36 k-points): from 17 s (bands at 101 k-points) to 28 s (bands at 297 k-points) on 16 vCPUs (AMD EPYC), summing to 1.9 min.", "r²SCAN single point with band energies (20 atoms, 36 k-points, bands at 1 k-point): 14 s on 4 vCPUs (AMD EPYC).", "BoltzTraP2, band interpolation and Boltzmann transport (20 atoms, 17 bands, 629 irreducible k-points): 16 s on 4 vCPUs (AMD EPYC).", "Together these used 32 vCPU-minutes."]}}